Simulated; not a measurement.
{"formula": "Fr2RbCmCl6", "space_group": "Fm-3m", "property": "band gap", "method": {"name": "HSE06, without phonons or spin–orbit coupling, but for the values that name the coupling", "program": "dft", "known_error": "We have no test on such magnets, and in our tests on four magnetic dioxides of actinides HSE06 missed the measured gap by 0.3 eV on average."}, "notes": ["That is with the moments along c, and is only an estimate, since a magnet's band edges may be other states in the two methods.", "The remaining notes are on the crystal's structure and ground state.", "Nearly all the compounds of Cm and Fr from which the hull is built are copies of like elements' compounds, so a missing competing phase is likelier than usual.", "r²SCAN+rVV10 can choose the wrong magnetic order, or give one to a crystal that really has none."], "caution": "The crystal's structure or ground state is in some doubt; see the notes after the results.", "structure": {"cell": {"a": 11.461}, "sites": [["Fr", "8c", 0.25, 0.25, 0.25], ["Rb", "4a", 0, 0, 0], ["Cm", "4b", 0.5, 0.5, 0.5], ["Cl", "24e", 0.2661, 0, 0]], "relaxed_in": "r²SCAN+rVV10", "starting_structure": "a guess, made by putting other elements into another crystal's structure, with its cell estimated from like compounds, by learned potentials and a fit to DFT's volumes"}, "values": {"band_gap_eV": 5.7, "gap_type": "direct", "valence_top_at": "Γ", "conduction_bottom_at": "Γ", "least_direct_gap_eV": 5.7, "band_gap_with_spin_orbit_eV": 5.16}, "ground_state": {"method": "r²SCAN+rVV10", "program": "dft", "energy_above_hull_meV_per_atom": 35, "band_gap_eV": 4.19, "band_gap_with_spin_orbit_eV": 3.65, "magnetic_order": "ferromagnetic", "kind_of_order_is_decided_in_this_method": false}, "notes_on_the_results": {"notes": ["Both edges belong to the majority spin.", "The gap with spin–orbit coupling is HSE06's, less the 0.54 eV that the coupling takes from the gap in r²SCAN+rVV10 on this structure.", "The remaining notes are on the crystal's structure and ground state.", "The magnetic order is undecided, since the lowest states are too close to rank with confidence. The spins lie 8.1 Å or more apart and hardly couple, so they would be paramagnetic at all but the lowest temperatures.", "The gap depends on the order: in r²SCAN+rVV10 and on the same k-points, another state, with opposed spins and no net moment, has a gap that is 0.06 eV wider."]}, "run_times": {"this_property": ["HSE06 single point with band energies (10 atoms, 16 k-points, bands at 2 k-points, spin-polarised): 1.8 min on 32 vCPUs (Intel Xeon)."]}}